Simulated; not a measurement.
{"formula": "Cs2AgInCl6", "space_group": "Fm-3m", "property": "the gap in a hybrid that is tuned to an exact condition in this crystal", "method": {"name": "an optimally tuned hybrid, starting from the crystal as relaxed in r²SCAN+rVV10", "program": "Our DFT code; Quantum ESPRESSO 7.5 and the patched development version 8.0dev_s227 for the tuning; Wannier90 4.0.3", "run_in": "an optimally tuned hybrid with spin–orbit coupling", "in_general": "It is a PBE-based variant of Wing et al.'s hybrid (arXiv:2012.03278). Exact exchange has a share 1/ε∞ at long range. At short range it is tuned until removing an electron from a valence Wannier function costs its level's depth. Elements beyond Ni bring spin–orbit coupling. On 16 simple solids' measured cells, ours missed measured gaps by 0.13 eV on average, 0.4 at worst, allowing for omitted zero-point motion. Quantum ESPRESSO gives the energies, Wannier90 the function, pydefect the images' term and our DFT code the bands. Our own scripts find the share and the function's level and spread, and take spin–orbit coupling and off-mesh edges from a simpler hybrid.", "caveats": ["With r²SCAN's permittivity in place of a hybrid's, this version's gaps lay 0.1 eV under the published method's on average in 16 solids, and 0.3 eV under at most."]}, "notes": ["The crystal as relaxed in r²SCAN+rVV10 was calculated, with no atom moved, in a hybrid based on PBE whose share of exact exchange changes smoothly with the distance between electrons, from one value to another, and is half-way at 1.3 Å. That distance, set by a range parameter of 0.2 per bohr, is held fixed. Quantum ESPRESSO and Wannier90 tuned the share, and our DFT code gave the bands."], "caution": "Some of these results are doubtful; see the notes after them.", "values": {"band_gap_by_the_optimally_tuned_hybrid_in_eV": 3.97, "excess_of_the_least_direct_gap_over_the_band_gap_by_the_optimally_tuned_hybrid_in_eV": 0, "tuned_share_of_exact_exchange_at_short_range_in_%": 41.5, "spread_of_the_Wannier_function_that_it's_tuned_on_in_Å²": 1.73}, "structure": {"cell": {"a": 10.423}, "sites": [["Cs", "8c", 0.25, 0.25, 0.25], ["Ag", "4a", 0, 0, 0], ["In", "4b", 0.5, 0.5, 0.5], ["Cl", "24e", 0.2576, 0, 0]], "relaxed_in": "r²SCAN+rVV10", "starting_structure": "a measured one from the Crystallography Open Database"}, "notes_on_the_results": {"notes": ["At long range the share is 29.1%, the inverse of the electronic permittivity, which by perturbation theory in r²SCAN is 3.44.", "The share at short range was tuned on a Wannier function of the topmost isolated valence bands (22 per formula unit). Of the functions nearest to Cl, which make up 68% of the levels near the valence top, it had the highest mean level in a first trial. Its centre is at Cl, and its spread is 1.73 Å². The functions nearest to Ag make up 32%, and tuning on one of them could move the gap by a few tenths of an eV or more.", "In exact theory, taking an electron out of the highest filled level costs just that level's depth. A solid's bands are too spread out to show whether a hybrid obeys this, so it is asked of the function. In a cell of 40 atoms, with 0.58 eV added for the hole's periodic images, taking the electron out cost 0.27 eV more than the depth at a share of 32%, and 0.01 eV less than the depth at a share of 42%. A straight line through those gives the tuned share, 41.5%. An error of a tenth in the images' term would move that by 2.0 points.", "Band gap in the tuned hybrid, with spin–orbit coupling: 3.97 eV, direct, at Γ. Without the coupling the band gap is 3.98 eV."]}, "run_times": {"this_calculation": ["Our DFT code, r²SCAN DFPT permittivity and Born charges with their ground state (10 atoms, 4×4×4 k-mesh, 4×4×4 k-mesh for the density and further k-points of its own for the field's response): 37 s on 4 vCPUs (Intel Xeon).", "pydefect, image-charge correction: 2 s on 4 vCPUs (Intel Xeon).", "Our DFT code, PBE-based global hybrid single point with band energies (10 atoms, 3×3×3 k-mesh, bands at 2 k-points): 27 s on 16 vCPUs (Intel Xeon).", "Our DFT code, range-separated hybrid single point (10 atoms, 3×3×3 k-mesh): 20 s on 16 vCPUs (Intel Xeon).", "Our DFT code, r²SCAN+SOC single point with band energies (10 atoms, 3×3×3 k-mesh, with a search for the band edges over many further k-points): 12 s on 16 vCPUs (Intel Xeon).", "Our DFT code, PBE-based global hybrid+SOC single point (10 atoms, 3×3×3 k-mesh): 81 s on 16 vCPUs (Intel Xeon)."]}}